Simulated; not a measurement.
{"formula": "HfGeTe", "space_group": "P4/nmm", "property": "vacancy", "of": {"defect": "Hf vacancy", "charge": 0}, "method": {"name": "r²SCAN+rVV10 supercell, relaxed in a fixed cell", "program": "dft", "known_error": "In 25 pure metals the vacancy's energy was 0.3 eV from the measured one on average and up to 1.1 eV off; no alloy or metallic compound was checked, and of magnetic compounds only two oxides, whose O vacancies were 0.3 and 0.9 eV too high."}, "notes": ["It is in a supercell of 48 atoms that repeats every 10.5 Å.", "Its cell was run without spin, so no moment was looked for.", "In the compound the chemical potential of Hf is at most its element's, and wherever it is lower, the vacancy costs less by as much.", "The values leave out spin–orbit coupling."], "caution": "Some of these results are doubtful; see the notes after them.", "values": {"formation_energy_with_its_atom_put_in_its_element_eV": 3.77, "the_same_with_no_atom_moved_eV": 4.03, "element_as": "hcp Hf (space group P6_3/mmc)", "change_of_net_moment_muB": null}, "structure": {"origin_choice": 2, "cell": {"a": 3.721, "c": 9.908}, "sites": [["Hf", "2c", 0.25, 0.25, 0.214], ["Ge", "2a", 0.75, 0.25, 0], ["Te", "2c", 0.25, 0.25, 0.6526]], "relaxed_in": "r²SCAN+rVV10", "starting_structure": "a calculated one from the Materials Project"}, "ground_state": {"method": "r²SCAN+rVV10", "program": "dft", "energy_above_hull_meV_per_atom": 0, "magnetic_order": "none"}, "notes_on_the_results": {"notes": ["The energy with no atom moved is rough, since it adds the gain by relaxing as found on the relaxation's coarser k-points.", "Relaxing moves the nearest atoms: 4 Ge by 0.05 Å inwards; 4 Te by 0.03 Å outwards.", "The final run's finer k-points raised the vacancy's energy by 0.11 eV, which is included. A learned potential (PET-OMat) gave DFT its first guess, and found no other low minimum by pushing the atoms around this vacancy."]}, "run_times": {"this_property": ["The learned potential PET-OMat, relaxations of a supercell with a vacancy (47 atoms, 1 defect position): 18 s on 16 vCPUs (Intel Xeon).", "r²SCAN+rVV10 relaxation in a fixed cell, 2 runs (16 k-points): 35 s (48 atoms, 4 steps) and 58 s (47 atoms, 5 steps) on 16 vCPUs (Intel Xeon).", "r²SCAN+rVV10 single point, 2 runs (6 atoms): 10 s (128 k-points) and 31 s (1,176 k-points) on 4 vCPUs (Intel Xeon).", "r²SCAN+rVV10 single point, 2 runs (47 atoms): 30 s (16 k-points) and 1.7 min (147 k-points) on 16 vCPUs (Intel Xeon).", "Together these used 67 vCPU-minutes.", "Its runs, timed or not, include those on the perfect crystal, but not any shared ones behind its element's energy."]}}